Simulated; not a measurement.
{"formula": "Ba2RhCu", "space_group": "Amm2", "property": "orbital make-up of the electronic states", "method": {"name": "r²SCAN, with Löwdin's projections of the states", "program": "our DFT code", "known_error": "In our tests on 61 crystals, our DFT code and VASP agreed within 0.05 eV on a centre and 1 point on a share nine times in ten, but another choice of orbitals often changes a share by 10 to 60% of itself, and typically moves a centre by 0.1 eV, or by 0.3 for an early metal's d and 0.7 for a metal's p."}, "notes": ["Our DFT code projects the states on free atoms' orbitals, made orthogonal by Löwdin's method, and our own script averages over energy, so counts and shares are approximate.", "A shell's centre is the mean energy of the middle 80% of its filled states, over all its element's atoms, and its marks are the means around their 10% and 90% points. Its count includes its share of the bonds, so a formally empty shell has one too.", "Energies are from the Fermi level, and states are counted down to −12 eV, or −17 for Ba 5p. A shell may have gaps between its marks, so its centre is a mean and needn't be a level. Weight in a distant band can pull a mark far out, and the centre too.", "Densities of states are of both spins, and are converged to about 5%, except beside narrow peaks and in dips. Those at the Fermi level are averaged over about 0.1 eV, so beside a steep edge they take in its tail.", "The rest of the states lies in shells that aren't named, such as most elements' outer s, or in no orbital, as between the atoms. Most metals' empty p shells aren't projected on, so their neighbours' counts and shares take in part of that weight.", "The empty d shell of Ba is projected on for the shares, and not for the counts.", "The d shell of Ba is wide enough to take in part of the neighbours' states, so its weight at the Fermi level can be too high.", "These states are calculated without spin–orbit coupling, which would split Ba 5p."], "caution": "The crystal's structure or ground state is in some doubt; see the notes after the results.", "structure": {"cell": {"a": 4.64, "b": 4.651, "c": 11.14}, "sites": [["Ba", "2a", 0, 0, 0], ["Ba", "2b", 0.5, 0, 0.2839], ["Rh", "2a", 0, 0, 0.6756], ["Cu", "2b", 0.5, 0, 0.5946]], "relaxed_in": "r²SCAN", "starting_structure": "a calculated one from the Alexandria database"}, "values": {"filled_shells": {"Ba 5p": {"electrons_per_atom": 6.0, "centre_eV": -13.99, "lower_mark_eV": -14.4, "upper_mark_eV": -13.7}, "Rh 4d": {"electrons_per_atom": 9.0, "centre_eV": -1.65, "lower_mark_eV": -3.1, "upper_mark_eV": -0.9}, "Cu 3d": {"electrons_per_atom": 9.8, "centre_eV": -2.86, "lower_mark_eV": -3.3, "upper_mark_eV": -1.9}}, "states_at_the_fermi_level_per_eV_per_atom": 0.24, "mean_states_per_eV_per_atom_in_ranges_from_the_fermi_level": {"−1.5 to 0 eV": 1.01, "−0.3 to 0 eV": 0.48, "0 to 0.3 eV": 0.34, "0 to 1.5 eV": 0.86}, "shares_at_the_fermi_level_percent": {"Ba 5d": 48, "Rh 4d": 23, "Cu 3d": 7, "the rest": 22}, "states_at_the_fermi_level_per_eV_per_atom_of_its_element": {"Ba 5d": 0.24, "Rh 4d": 0.22, "Cu 3d": 0.065}}, "ground_state": {"method": "r²SCAN", "program": "our DFT code", "energy_above_hull_meV_per_atom": 56, "magnetic_order": "none"}, "notes_on_the_results": {"notes": ["Within 1.5 eV of the Fermi level the density of states, per eV and atom and averaged over about 0.1 eV, is highest (2.18) at −1.30 eV. It stays above half of that from −2.03 to −1.02 eV, which reaches beyond those 1.5 eV. Within 1.5 eV of the Fermi level it is lowest (0.21) at +0.05 eV.", "The remaining notes are on the crystal's structure and ground state.", "The crystal lies 56 meV per atom above another structure of this formula, one from OQMD in space group P6_3/mmc."]}, "run_times": {"this_property": ["Our DFT code, r²SCAN single point with density of states, 2 runs (4 atoms, 8×8×8 k-mesh, 3,150-point k-mesh for the density of states): 46 to 52 s each on 16 vCPUs (Intel Xeon).", "Of these, the runs added for the analysis of the shells (methods run: r²SCAN) used 14 vCPU-minutes.", "Of these, the runs added for the analysis of the Fermi level (methods run: r²SCAN) used 12 vCPU-minutes.", "A calculation may also rest on runs that weren't added for it."]}}